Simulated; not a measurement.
{"formula": "NiCr2Ti3(PO4)6", "space_group": "P1", "property": "band gap", "method": {"name": "HSE06, without phonons or spin–orbit coupling", "program": "dft", "known_error": "In our tests on 44 magnetic insulators of 3d metals, HSE06 missed the measured gap, mostly an edge of absorption, by 0.7 eV on average, and was usually too wide."}, "notes": ["The least direct gap is taken within one spin.", "Coordinates of k are in the reciprocal axes of the conventional cell.", "The remaining notes are on the crystal's structure and ground state.", "r²SCAN+U can choose the wrong magnetic order, or give one to a crystal that really has none.", "With a U, an order of the d orbitals can distort a crystal far more than it really does."], "caution": "The crystal's structure or ground state is in some doubt; see the notes after the results.", "values": {"band_gap_eV": 1.88, "gap_type": "between opposite spins", "valence_top_at": "zone-boundary point k = (0.5, 0, 0)", "conduction_bottom_at": "Γ", "least_direct_gap_eV": 1.89, "least_direct_gap_at": "Γ", "sizes_of_the_largest_moments_within_atomic_spheres_μB": {"Cr": 3.27, "Ni": 1.74}}, "structure": {"cell": {"a": 8.435, "b": 8.438, "c": 8.571, "alpha": 118.34, "beta": 91.58, "gamma": 119.26}, "sites": [["Ni", "1a", 0, 0, 0], ["Cr", "1a", 0.1424, 0.7234, 0.8641], ["Cr", "1a", 0.6401, 0.7192, 0.358], ["Ti", "1a", 0.2821, 0.4268, 0.7126], ["Ti", "1a", 0.4952, 0.0076, 0.5041], ["Ti", "1a", 0.7852, 0.4214, 0.2092], ["P", "1a", 0.0945, 0.9212, 0.6046], ["P", "1a", 0.1869, 0.5045, 0.106], ["P", "1a", 0.3948, 0.2308, 0.3215], ["P", "1a", 0.5922, 0.9218, 0.8207], ["P", "1a", 0.6907, 0.5049, 0.8946], ["P", "1a", 0.8894, 0.1967, 0.3911], ["O", "1a", 0.0228, 0.5207, 0.1715], ["O", "1a", 0.0551, 0.3798, 0.5827], ["O", "1a", 0.0982, 0.8878, 0.7633], ["O", "1a", 0.1377, 0.1469, 0.671], ["O", "1a", 0.162, 0.2964, 0.0509], ["O", "1a", 0.1895, 0.538, 0.9418], ["O", "1a", 0.2343, 0.0458, 0.1361], ["O", "1a", 0.249, 0.9049, 0.522], ["O", "1a", 0.3386, 0.3504, 0.4852], ["O", "1a", 0.3842, 0.6982, 0.2697], ["O", "1a", 0.3937, 0.7466, 0.811], ["O", "1a", 0.4779, 0.1323, 0.3789], ["O", "1a", 0.5246, 0.5244, 0.8538], ["O", "1a", 0.5526, 0.8917, 0.6287], ["O", "1a", 0.5565, 0.4111, 0.3019], ["O", "1a", 0.634, 0.2762, 0.7395], ["O", "1a", 0.6369, 0.1441, 0.9835], ["O", "1a", 0.7081, 0.5321, 0.0859], ["O", "1a", 0.7288, 0.0342, 0.4295], ["O", "1a", 0.7492, 0.8934, 0.8451], ["O", "1a", 0.8251, 0.32, 0.3494], ["O", "1a", 0.8831, 0.6713, 0.9005], ["O", "1a", 0.897, 0.7467, 0.4428], ["O", "1a", 0.9368, 0.0675, 0.236]], "relaxed_in": "r²SCAN+U (U = 2.4 eV on Ni, 1 eV on Cr and 1.4 eV on Ti)", "starting_structure": "a calculated one from the Materials Project"}, "ground_state": {"method": "r²SCAN+U", "program": "dft", "energy_above_hull_meV_per_atom": 51, "band_gap_eV": 0.67, "magnetic_order": "ferromagnetic", "kind_of_order_is_decided_in_this_method": false}, "notes_on_the_results": {"notes": ["The valence top is in the majority spin, and the conduction bottom in the other.", "The remaining notes are on the crystal's structure and ground state.", "The crystal's relaxation began in space group R3 with 36 atoms in the primitive cell, and didn't keep that symmetry.", "The lowest calculated mixture of competing phases rests on the fitted energy of Ni, with which that metal's compounds are usually off by 0.1 eV for each of its atoms, and seldom by over 0.3. Alloys and other metal-rich compounds of Ni are left out in r²SCAN+U, and one of them might lower the mixture.", "The magnetic order is undecided, since the lowest states are too close to rank with confidence."]}, "run_times": {"this_property": ["HSE06 single point with band energies (36 atoms, 3×3×3 k-mesh, bands at 7 k-points, spin-polarised): 2.0 min on 32 vCPUs (AMD EPYC)."]}}